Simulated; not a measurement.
{"formula": "BaLu2Se4", "space_group": "Pnma", "property": "Bader charges", "method": {"name": "r²SCAN+rVV10, with Bader's analysis of the density", "program": "our DFT code", "known_error": "In our tests on over 100 crystals, our DFT code's and VASP's mean charges of an element differed by 0.01 e in the median, and by about 0.3 e at most, in perchlorates, where our DFT code's match a calculation with all the electrons."}, "notes": ["A Bader charge is not an oxidation state: in a salt it's usually smaller, and in an alloy it also counts how the atoms share the space.", "Our own script averages the atoms' charges, and gives any maximum of the density on a bond between two like atoms of a non-metal or metalloid to those atoms.", "The remaining notes are on the crystal's structure and ground state.", "The gap in r²SCAN+rVV10 is typically 20 to 30% too narrow, by our tests."], "structure": {"cell": {"a": 12.615, "b": 4.099, "c": 14.857}, "sites": [["Ba", "4c", 0.2396, 0.25, 0.1661], ["Lu", "4c", 0.0618, 0.25, 0.3914], ["Lu", "4c", 0.0797, 0.25, 0.901], ["Se", "4c", 0.0859, 0.25, 0.5759], ["Se", "4c", 0.2947, 0.25, 0.8426], ["Se", "4c", 0.3761, 0.25, 0.5252], ["Se", "4c", 0.4745, 0.25, 0.2834]], "relaxed_in": "r²SCAN+rVV10", "starting_structure": "a measured one from the Crystallography Open Database"}, "values": {"mean_charges_e": {"Ba": 1.45, "Lu": 1.93, "Se": -1.33}, "mean_basin_volumes_Å3": {"Ba": 26.3, "Lu": 14.7, "Se": 34.1}}, "ground_state": {"method": "r²SCAN+rVV10", "program": "our DFT code", "energy_above_hull_meV_per_atom": 0, "magnetic_order": "none"}, "run_times": {"this_property": ["Our DFT code, r²SCAN+rVV10 single point with Bader charges (28 atoms, 60 k-points): 55 s on 16 vCPUs (AMD EPYC)."]}}